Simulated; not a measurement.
{"formula": "K3BrCl2", "space_group": "P-3m1", "property": "orbital make-up of the electronic states", "method": {"name": "r²SCAN+rVV10, with Löwdin's projections of the states", "program": "our DFT code", "known_error": "In our tests on 61 crystals, our DFT code and VASP agreed within 0.05 eV on a centre and 1 point on a share nine times in ten, but another choice of orbitals often changes a share by 10 to 60% of itself, and typically moves a centre by 0.1 eV, or by 0.3 for an early metal's d and 0.7 for a metal's p."}, "notes": ["Our DFT code projects the states on free atoms' orbitals, made orthogonal by Löwdin's method, and our own script averages over energy, so counts and shares are approximate.", "A shell's centre is the mean energy of the middle 80% of its filled states, over all its element's atoms, and its marks are the means around their 10% and 90% points. Its count includes its share of the bonds, so a formally empty shell has one too.", "Energies are from the valence-band top, and states are counted down to −17 eV. A shell may have gaps between its marks, so its centre is a mean and needn't be a level. Weight in a distant band can pull a mark far out, and the centre too.", "The shares of the highest filled and the lowest empty state are means over any states that are degenerate with them. Those within 0.3 eV can differ, since a flatter band nearby can outweigh that state.", "These states are calculated without spin–orbit coupling, which would split Br 4p.", "The remaining notes are on the crystal's structure and ground state.", "The gap of a halide in r²SCAN+rVV10 is typically 25 to 35% too narrow, by our tests."], "caution": "Some of these results are doubtful; see the notes after them.", "structure": {"cell": {"a": 4.477, "c": 10.989}, "sites": [["K", "1a", 0, 0, 0], ["K", "2d", "1/3", "2/3", 0.3224], ["Br", "1b", 0, 0, 0.5], ["Cl", "2d", "1/3", "2/3", 0.8388]], "relaxed_in": "r²SCAN+rVV10", "starting_structure": "a calculated one from the Materials Project"}, "values": {"filled_shells": {"K 3p": {"electrons_per_atom": 6.0, "centre_eV": -11.35, "lower_mark_eV": -11.5, "upper_mark_eV": -11.2}, "Br 4p": {"electrons_per_atom": 5.8, "centre_eV": -0.44, "lower_mark_eV": -0.9, "upper_mark_eV": -0.1}, "Cl 3p": {"electrons_per_atom": 5.8, "centre_eV": -0.97, "lower_mark_eV": -1.3, "upper_mark_eV": -0.7}}, "shares_within_0.3_eV_of_the_valence_band_top_percent": {"Br 4p": 96, "Cl 3p": 2, "the rest": 1}, "shares_within_0.3_eV_of_the_conduction_band_bottom_percent": {"Cl 3p": 1, "Br 4p": 1, "the rest": 98}, "shares_of_the_highest_filled_state_percent": {"Br 4p": 96, "Cl 3p": 4, "the rest": 1}, "shares_of_the_lowest_empty_state_percent": {"the rest": 100}}, "ground_state": {"method": "r²SCAN+rVV10", "program": "our DFT code", "energy_above_hull_meV_per_atom": 2, "magnetic_order": "none"}, "notes_on_the_results": {"notes": ["The highest energy at which K 3p holds most of the states is −11.07 eV, and the next band begins 9.50 eV above that.", "The rest of the states lies in shells that aren't named, such as most elements' outer s, or in no orbital, as between the atoms. At the conduction-band bottom it is so large that the named shells are a poor description. Most metals' empty p shells aren't projected on, so their neighbours' counts and shares take in part of that weight."]}, "run_times": {"this_property": ["Our DFT code, r²SCAN+rVV10 single point with density of states (6 atoms, 147 k-points, 980-point k-mesh for the density of states): 7 s on 16 vCPUs (AMD EPYC)."]}}